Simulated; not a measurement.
{"step": "Rh(acac)* → Rh(CH3C(O)CHC(CH2)O)* + H*", "abbreviations": {"acac": "acetylacetonate, C5H7O2"}, "face": "Rh(111)", "about": "Part of a network of reactions for the thermal atomic layer deposition of Rh on itself. The slab was cut from the crystal at rev-vdW-DF2's lattice (a = 3.811 Å), and is 6.6 Å thick, with its lowest 50% of atoms held. In rev-vdW-DF2's tests of this slab with Cl, CO and an adatom, a finer k-mesh than the energies' moved an energy of adsorption by up to 0.01 eV (0.6%), a wider cell (where the site was the same) by 0.04 eV (2.1%), and more held layers by 0.06 eV (3.0%), where the percentages are of those energies' mean size. The clean slab has no moment in rev-vdW-DF2, but r²SCAN+rVV10 has a magnetic state that is 3 meV an atom lower, which isn't used.", "method": "Plane-wave PAW DFT in our DFT code. rev-vdW-DF2 made the structures and vibrations, from starts that learned potentials proposed, and r²SCAN+rVV10, optB88-vdW and RPBE are single points on those structures. optB88-vdW is close kin to rev-vdW-DF2, so their agreement shows little, and RPBE has no dispersion, so it binds large fragments too weakly. A star marks what is adsorbed. Each fragment is alone in its cell on a clean face, where a film that grows is crowded and rough. Energies are electronic, with no zero-point energy unless they say so. The slab is Rh64, with its lowest 32 atoms held, in a cell of 1.01 nm² by 25 Å, with a dipole correction. Its k-mesh is 2×2 shifted for structures and 3×3 shifted for energies, which are extrapolated from a Gaussian smearing of 0.2 eV. Each energy had a search for lower electronic states. rev-vdW-DF2's also tested for a magnet, and the other methods have spin only where it found one. Wavenumbers are with the slab held still, so by the reduced mass the stretch of a bond to one of its atoms is too low, by up to about half where that atom is much the lighter. Reactants and products are each at their lowest found, and apart, from runs that aren't among those timed here. Atoms count as bonded within 1.22 times the sum of their covalent radii plus 0.1 Å, and hollows of different stacking aren't told apart.", "search": "The learned potential PET-MAD began 18 scans and 40 guesses with the bonds half made, and refined the lowest, which it also tried at 24 other places. Another learned potential climbed from 32 copies of the lowest tops. DFT tried 3 of the lowest paths, and a lower one may exist. Moves between sites and conformers are taken to be faster than the step. One calculator jumped between all these structures, which is the likely cause of any warning on its trajectory's energy.", "known_errors": ["Against 15 barriers of small molecules on Ru, Rh, Ir and NiAl, derived from measurements (three are those of functionals that match molecular beams, one of them RPBE), the mean absolute error was 0.41 eV (46% of the mean size) in rev-vdW-DF2, 0.50 (55%) in r²SCAN+rVV10, 0.35 (39%) in optB88-vdW and 0.16 (18%) in RPBE. On average rev-vdW-DF2 put the 7 from the gas 0.56 eV (77%) too low, the 5 splittings on the surface 0.29 eV (31%) too low and the 3 recombinations 0.28 eV (22%) too high. In rev-vdW-DF2, 29 differences between them of over 0.2 eV (0.87 on average) were 58% off, and 86% had the right sign. So rev-vdW-DF2 missed our pass mark (0.2 eV and 25%, with differences under 50% off and 85% right in sign). RPBE met it. Trends between faces are barely tested. No measured case had a halogen, a precursor or a large ligand, or was on Mo or a silicide.", "In all 26 whole reactions that were checked against tabulated enthalpies (of metal halides, carbonyls and RuO₄), all four methods put the way from the gaseous precursor to the film too far uphill, by a mean 1.6 to 1.9 eV a molecule (47% to 57% of the mean size). Their spread doesn't show this error, and how it's shared among the steps is unknown.", "A random 162 steps were searched again on PET-MAD alone, about three times as hard and from another seed. In rev-vdW-DF2 its top was over 0.1 eV lower (about 14% of a typical barrier) in 24, and that much higher in 11. Only 10 of the lower ones were converged saddles that lead to the products, and those were at most 0.5 eV lower.", "As a test of the program alone, VASP made r²SCAN+rVV10 single points on the same structures for 1099 steps of smaller fragments without spin. Its barriers differed from our DFT code's by a mean 0.004 eV (0.6% of their mean size), and by at most 0.03."], "outcome": "The top is a saddle that was converged on DFT's forces, with a negative curvature along its mode. DFT relaxations from its two sides gave the structures before and after it. Those could stop at 0.05 eV/Å, so either may be a shelf and no true minimum.", "top_above_the_reactants_eV": {"rev-vdW-DF2": 0.35, "r²SCAN+rVV10": 0.29, "optB88-vdW": 0.46, "RPBE": 0.61, "range": "0.32 eV, 75% of their mean size (0.17 eV without RPBE)"}, "reaction_energy_eV": {"rev-vdW-DF2": -0.53, "r²SCAN+rVV10": -0.7, "optB88-vdW": -0.42, "RPBE": -0.15, "range": "0.55 eV, 122% of their mean size (0.28 eV without RPBE)", "signs": "agree"}, "rates": {"about": "By transition-state theory, at kT/h over the highest in free energy of the top and the two sides, with no tunnelling, diffusion or count of equivalent paths. Where two fragments meet, a constant is per site, and is to be multiplied by both coverages. The adsorbate's atoms vibrate harmonically on a rigid slab, with imaginary modes and those under 50 cm⁻¹ raised to that, which understates the entropy of what is loosely bound.", "°C": [200, 300, 400], "forward": {"rev-vdW-DF2_zero_point_change_to_the_top_eV": -0.15, "rev-vdW-DF2_prefactor_over_the_top_at_300_°C_per_s": "1.2e+12", "log10_rate_constant_per_s": {"rev-vdW-DF2": [9.9, 10.3, 10.6], "r²SCAN+rVV10": [10.5, 10.8, 11.0], "optB88-vdW": [8.8, 9.4, 9.8], "RPBE": [7.1, 8.0, 8.7], "range": [3.4, 2.8, 2.3], "range_without_RPBE": [1.7, 1.4, 1.2]}}, "backward": {"rev-vdW-DF2_zero_point_change_to_the_top_eV": 0.0, "rev-vdW-DF2_prefactor_over_the_top_at_300_°C_per_s": "1.9e+13", "log10_rate_constant_per_s": {"rev-vdW-DF2": [3.8, 5.5, 6.7], "r²SCAN+rVV10": [2.6, 4.5, 5.8], "optB88-vdW": [3.9, 5.5, 6.7], "RPBE": [5.1, 6.6, 7.6], "range": [2.5, 2.1, 1.8], "range_without_RPBE": [1.3, 1.0, 0.9]}}}, "in_rev-vdW-DF2": {"apart": {"Rh(acac)*": "Rh to 3 Rh; C to 1 Rh", "Rh(CH3C(O)CHC(CH2)O)*": "Rh to 3 Rh; C to 1 Rh (×2); O to 1 Rh", "H*": "H to 3 Rh"}, "along_the_path": {"before": {"eV_against_the_top_on_the_structures_mesh": -0.34, "parting_C2–H4_Å": 1.11, "bonded": "Rh to 3 Rh; C to 1 Rh"}, "top": {"eV_against_the_top_on_the_structures_mesh": 0.0, "parting_C2–H4_Å": 1.4, "bonded": "Rh to 3 Rh; C to 1 Rh (×2); H to 1 Rh"}, "after": {"eV_against_the_top_on_the_structures_mesh": -0.66, "parting_C2–H4_Å": 2.49, "bonded": "Rh to 4 Rh; C to 1 Rh (×3); H to 3 Rh; O to 1 Rh"}}, "at_the_top": {"bonds_to_the_slab_Å": {"Rh1–Rh(s)": [2.53, 2.54, 2.55], "C2–Rh(s)": [2.32], "H4–Rh(s)": [1.68], "C8–Rh(s)": [2.2]}, "own_bonds_Å": {"C2–H4": 1.4, "C2–C6": 1.47, "Rh1–O7": 2.07, "C6–O7": 1.29, "C6–C8": 1.47, "C8–C10": 1.46, "C10–C11": 1.5, "Rh1–O15": 2.07, "C10–O15": 1.27}, "bader_charge_e": 0.0, "bader_charges_e": {"Rh1": 0.45, "C2": -0.11, "C6": 0.74, "O7": -1.04, "C8": -0.11, "C10": 0.8, "C11": 0.01, "O15": -1.05}, "work_function_eV": {"clean": 5.43, "with_it": 4.48}, "d_band_centre_of_the_bonded_atoms_when_clean_eV": -1.77, "largest_move_of_a_slab_atom_Å": 0.19, "wavenumbers_cm-1": "711i 52 64 77 93 117 134 164 176 227 246 258 266 296 382 402 434 536 558 648 660 803 872 909 926 980 993 1068 1086 1147 1212 1331 1347 1387 1398 1402 1419 1477 1688 2927 2980 2991 3003 3042 3065", "structure_Å": "Rh1 0.00 0.00 2.01; C2 -2.80 3.13 2.50; H3 -2.71 4.19 2.77; H4 -3.75 3.12 1.48; H5 -3.54 2.60 3.12; C6 -1.52 2.39 2.48; O7 -1.55 1.14 2.76; C8 -0.26 3.13 2.30; H9 -0.37 4.21 2.47; C10 0.94 2.58 2.92; C11 1.96 3.53 3.47; H12 2.95 3.06 3.47; H13 1.99 4.46 2.88; H14 1.69 3.79 4.50; O15 1.15 1.34 3.09; Rh(s) 0.02 -1.63 0.08; Rh(s) -1.32 0.70 -0.05; Rh(s) 1.39 0.73 0.00; Rh(s) -2.67 3.05 0.19; Rh(s) 0.05 3.08 0.13"}}, "run_times": ["a search for a fragment's poses with the learned potential PET-MAD (79 atoms): 272 s on 16 vCPUs (AMD EPYC).", "a search for a step's saddles with the learned potential PET-MAD (79 atoms): 582 s on 16 vCPUs (AMD EPYC).", "rev-vdW-DF2 search for a saddle and its ends in our DFT code, with the learned potential PET-MAD choosing the steps (79 atoms): 800 s on 16 vCPUs (AMD EPYC).", "rev-vdW-DF2 relaxation of a slab in our DFT code (64 atoms): 27 s on 16 vCPUs (AMD EPYC).", "rev-vdW-DF2 single point on a slab in our DFT code, with a search for lower electronic states, 3 runs (64 to 79 atoms): 18 to 255 s each on 16 vCPUs (AMD EPYC).", "r²SCAN+rVV10 single point on a slab in our DFT code, with a search for lower electronic states, 2 runs (64 to 79 atoms): 101 to 129 s each on 16 vCPUs (AMD EPYC).", "optB88-vdW single point on a slab in our DFT code, with a search for lower electronic states, 2 runs (64 to 79 atoms): 40 to 51 s each on 16 vCPUs (AMD EPYC).", "RPBE single point on a slab in our DFT code, with a search for lower electronic states, 2 runs (64 to 79 atoms): 29 to 42 s each on 16 vCPUs (AMD EPYC).", "searches for saddles and their ends with a learned potential, and not DFT (79 atoms): 16 s on one shared H100.", "rev-vdW-DF2 force constants of an adsorbate by finite differences in our DFT code, 3 runs (79 atoms): 379 to 418 s each on 16 vCPUs (AMD EPYC)."]}